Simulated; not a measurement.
{"material": "amorphous Ge₄₃Te₃₆S₂₁", "family": "selector and phase-change alloys", "design": {"base": "Ge", "second": "S", "second_percent": 21, "third": "Te", "third_percent": 36, "fourth": null, "fourth_percent": 0}, "nominal_atomic_percent": {"Ge": 43.0, "S": 21.0, "Te": 36.0}, "method": "One cell of this glass, which learned potentials quenched from the melt and DFT then relaxed. One cell's values scatter about the glass's. The melts were cooled under a load, which was chosen to bring six trial glasses near their measured densities. So fast a quench leaves more disorder than a real glass has, and the composition may really crystallise or unmix. VASP then calculated the cells in r²SCAN+rVV10 at one k-point, without spin. A cell counts as relaxed if no force is over 0.15 eV/Å. A learned potential proposes how the ions follow a strain or a field, and directions in which it slides are pinned. That can leave one cell's modulus a fifth too high. The moduli are Voigt's averages, an upper bound. Neighbours are counted within 0.4 Å of the sum of their covalent radii but not across four-membered rings, and their means are over the atoms. The mean bond length averages each kind of bond's median. The formation energy is from the elements' crystals and molecules, whose runs had their own cutoff and k-meshes, with no correction. The electrons' responses are plain r²SCAN's. The spectrum is of independent electrons on a finer mesh, with the empty bands raised by HSE06's shift. Tauc's line is fitted where α is 100,000 to 400,000 per cm. The index is at 1550 nm, from that spectrum alone. The index leaves out the defects' absorption, below the Tauc gap or under 0.25 eV in r²SCAN. A nearly gapless cell's index can be a fifth from the others'.", "check_against_measurements": {"summary": "Against measurements on chalcogenide films and glasses, this method's mean error, and its root-mean-square error in a change, were: density 3% low and 4% (32 cases, and 1 with no value); Young's modulus 14% low and 20% (32 cases); index 7% high and 11% (18 cases); dielectric constant κ 4% high and 24% (8 cases, and 2 with no value); Tauc gap 22% low and 29% (27 cases). Over amorphous materials of all sorts, they were 1% high and 2% for 50 bond lengths, and 1% high and 13% for 53 coordination numbers. Between like materials the Tauc gap did no better than predicting no change. There were too few cases to judge dielectric constant κ. No formation energy or thermal conductivity was compared.", "properties": {"density": {"bar": "met", "least_change_taken_as_resolved": "10%"}, "Young's modulus": {"bar": "missed, with an error in a change of 20%, against a bar of 13% and 44% for predicting no change", "least_change_taken_as_resolved": "22%"}, "refractive index": {"bar": "missed, with an error in a change of 11%, against a bar of 3.5% and 22% for predicting no change", "least_change_taken_as_resolved": "13%"}, "mean bond length": {"bar": "missed, with an error in a change of 2.7% among films, against a bar of 2% and 22% for predicting no change", "least_change_taken_as_resolved": "4%"}, "mean coordination number": {"bar": "missed, with an error in a change of 13% (15% among films), against a bar of 10% and 69% for predicting no change", "least_change_taken_as_resolved": "17%"}}, "failed": {"Tauc gap, between like materials": "an error in a change of 29%, against a bar of 9% and 24% for predicting no change"}}, "doubts": ["Its gap in r²SCAN is under 0.25 eV on the spectrum's finer mesh, and defect levels often inflate such a cell's ε∞, which here is 12.5."], "atoms_in_the_cell": {"Ge": 43, "S": 21, "Te": 36}, "density_g_per_cm3": 4.785, "youngs_modulus_gpa": 25.274, "mean_coordination": 2.84, "mean_bond_length_angstrom": 2.542, "formation_energy_ev_per_atom": -0.04, "static_dielectric_constant": 21.804, "refractive_index": 3.797, "tauc_gap_ev": 0.678, "bulk_modulus_gpa": 19.592, "shear_modulus_gpa": 9.834, "electronic_dielectric_constant": 12.526, "hse06_gap_between_levels_at_gamma_ev": 0.587, "failures": [], "structure_from_the_learned_potential": {"cubic_cell_side_angstrom": 14.278, "positions_angstrom": {"Ge": [[10.272, 0.343, 6.805], [3.382, 2.416, 8.186], [6.392, 11.574, 1.27], [8.124, 7.36, 11.718], [12.403, 14.068, 5.536], [4.106, 5.017, 2.852], [12.188, 13.448, 13.814], [10.389, 11.369, 6.078], [3.901, 2.675, 0.419], [8.956, 0.677, 0.039], [8.623, 6.055, 7.871], [8.029, 9.618, 3.47], [12.394, 11.191, 9.533], [3.776, 12.863, 10.018], [6.378, 7.813, 3.938], [11.525, 3.117, 0.903], [11.53, 6.821, 1.284], [10.914, 13.643, 2.834], [4.02, 12.202, 3.893], [13.15, 10.402, 13.376], [7.679, 5.983, 1.33], [9.126, 2.581, 6.962], [6.561, 8.869, 10.494], [5.205, 14.246, 6.762], [4.25, 9.756, 11.012], [10.295, 7.963, 4.922], [0.477, 3.836, 5.096], [4.798, 0.102, 3.024], [12.183, 3.47, 8.242], [12.224, 7.489, 11.371], [8.947, 5.45, 10.358], [5.771, 4.587, 12.743], [0.208, 11.92, 2.27], [4.465, 6.222, 7.494], [2.534, 6.775, 4.124], [2.09, 6.235, 10.404], [6.811, 11.864, 12.157], [5.706, 2.436, 9.389], [1.844, 1.446, 11.597], [0.247, 4.097, 13.562], [1.163, 6.972, 6.294], [13.247, 0.005, 9.748], [13.837, 8.476, 3.868]], "S": [[0.692, 1.831, 13.437], [10.607, 4.243, 6.606], [7.774, 11.763, 3.016], [6.78, 6.713, 13.433], [4.514, 11.712, 12.252], [8.851, 12.934, 6.805], [7.359, 10.489, 13.856], [1.453, 8.233, 2.736], [10.122, 12.941, 0.608], [5.462, 6.936, 2.075], [6.457, 0.32, 8.553], [8.646, 9.743, 5.618], [11.562, 12.874, 10.702], [10.379, 5.052, 0.451], [14.264, 8.89, 6.018], [13.952, 5.367, 6.735], [3.487, 10.702, 9.154], [13.606, 3.694, 1.394], [2.451, 7.426, 8.153], [7.468, 10.923, 10.272], [3.043, 0.305, 7.348]], "Te": [[5.207, 11.723, 6.132], [0.015, 9.942, 10.851], [11.329, 1.681, 12.99], [13.837, 1.75, 6.626], [6.809, 3.823, 7.326], [7.891, 14.146, 11.888], [7.864, 3.391, 11.486], [3.093, 3.905, 6.026], [11.392, 4.937, 11.028], [1.29, 3.08, 9.653], [10.222, 9.97, 8.555], [10.115, 8.837, 12.407], [13.631, 12.562, 7.62], [2.776, 5.02, 0.332], [6.167, 1.38, 4.773], [6.137, 14.078, 0.798], [4.655, 5.501, 10.249], [2.649, 1.291, 2.225], [13.388, 14.278, 1.92], [12.495, 6.212, 3.662], [4.297, 8.313, 5.402], [8.245, 6.113, 4.705], [4.283, 10.361, 2.096], [1.202, 13.237, 11.136], [2.642, 8.271, 12.342], [10.234, 2.001, 2.876], [11.102, 7.53, 7.616], [4.333, 1.619, 12.332], [9.432, 8.55, 1.457], [13.455, 7.534, 13.849], [1.515, 12.298, 4.491], [1.27, 10.999, 0.131], [12.418, 10.405, 2.895], [10.298, 1.563, 9.197], [6.754, 8.142, 8.046], [6.361, 3.259, 1.113]]}}, "structure_relaxed_by_dft": {"cubic_cell_side_angstrom": 14.279, "positions_angstrom": {"Ge": [[10.186, 0.284, 6.752], [3.407, 2.306, 8.125], [6.351, 11.536, 1.131], [8.28, 7.492, 11.689], [12.403, 13.927, 5.626], [4.38, 4.83, 2.712], [12.228, 13.628, 13.91], [10.305, 11.431, 6.008], [3.927, 2.567, 0.36], [8.902, 0.842, 14.138], [8.76, 6.04, 7.791], [7.816, 9.646, 3.502], [12.302, 11.036, 9.515], [3.801, 12.789, 9.911], [6.359, 7.676, 3.938], [11.525, 3.27, 0.829], [11.532, 6.86, 1.522], [10.607, 13.818, 2.81], [4.015, 12.077, 3.803], [13.152, 10.633, 13.578], [7.828, 5.98, 1.202], [9.132, 2.534, 6.988], [6.506, 8.847, 10.473], [5.149, 14.105, 6.686], [4.193, 9.716, 11.07], [10.327, 8.049, 4.859], [0.358, 3.723, 5.188], [4.781, 14.272, 2.948], [12.057, 3.321, 8.385], [12.206, 7.773, 11.991], [9.297, 5.627, 10.345], [5.93, 4.695, 12.726], [0.084, 12.026, 2.391], [4.62, 6.093, 7.582], [2.415, 6.54, 4.075], [2.081, 6.133, 10.53], [6.802, 11.909, 12.024], [5.747, 2.305, 9.316], [1.868, 1.497, 11.596], [0.3, 4.164, 13.548], [1.213, 6.873, 6.363], [13.289, 14.146, 9.652], [13.859, 8.518, 4.026]], "S": [[0.677, 1.859, 13.42], [10.632, 4.202, 6.682], [7.725, 11.77, 2.888], [6.89, 6.839, 13.4], [4.504, 11.735, 12.207], [8.675, 12.952, 6.588], [7.376, 10.509, 13.709], [1.398, 8.256, 2.803], [10.069, 13.121, 0.559], [5.578, 6.838, 2.0], [6.404, 0.213, 8.468], [8.617, 9.748, 5.572], [11.623, 12.762, 10.72], [10.531, 5.273, 0.261], [0.107, 8.869, 6.167], [13.914, 5.339, 6.814], [3.303, 10.582, 9.224], [13.607, 3.762, 1.388], [2.517, 7.212, 8.244], [7.316, 10.942, 10.096], [2.993, 0.185, 7.322]], "Te": [[5.083, 11.556, 6.097], [14.038, 9.558, 11.008], [11.337, 1.811, 12.912], [13.689, 1.677, 6.831], [6.832, 3.768, 7.211], [8.021, 14.113, 11.711], [8.206, 3.663, 11.634], [3.009, 3.716, 5.946], [11.977, 5.504, 10.763], [1.323, 3.077, 9.611], [10.1, 9.967, 8.453], [10.124, 9.268, 12.337], [13.684, 12.302, 7.635], [2.847, 4.968, 0.283], [6.08, 1.313, 4.726], [6.134, 14.059, 0.72], [4.679, 5.519, 10.365], [2.605, 1.153, 2.124], [13.206, 0.109, 2.151], [12.481, 6.188, 3.898], [4.241, 8.081, 5.36], [8.325, 6.109, 4.724], [4.301, 10.225, 2.003], [1.26, 13.287, 11.069], [2.626, 8.266, 12.477], [10.103, 2.265, 2.768], [11.199, 7.613, 7.489], [4.391, 1.627, 12.206], [9.367, 8.505, 1.58], [13.548, 7.791, 0.006], [1.541, 12.395, 4.498], [1.258, 11.395, 0.199], [12.343, 10.419, 3.056], [10.185, 1.435, 9.238], [6.665, 8.071, 8.026], [6.342, 3.244, 1.25]]}}, "run_times": ["melt and quench on a learned NEP in LAMMPS, and an anneal on PET-MAD-S 1.6, 6 runs (100 atoms): 740 to 1,428 s each on 4 vCPUs (AMD EPYC, Intel Xeon).", "r²SCAN+rVV10 relaxation in VASP, 6 runs (100 atoms): 584 to 1,436 s each on 16 vCPUs (AMD EPYC, Intel Xeon).", "r²SCAN response to a field in VASP, with no result: 222 s on 16 vCPUs (AMD EPYC).", "r²SCAN+rVV10 elastic constants in VASP, 6 runs (100 atoms): 549 to 1,567 s each on 16 vCPUs (AMD EPYC, Intel Xeon).", "HSE06 levels in VASP, 4 runs (100 atoms): 179 to 328 s each on 16 vCPUs (AMD EPYC).", "r²SCAN optical spectrum in VASP, 4 runs (100 atoms): 441 to 985 s each on 16 vCPUs (AMD EPYC, Intel Xeon).", "r²SCAN response to a field in VASP, 3 runs (100 atoms): 3,383 to 5,548 s each on 16 vCPUs (AMD EPYC).", "r²SCAN+rVV10 force constants in VASP, 3 runs (100 atoms): 565 to 914 s each on 16 vCPUs (AMD EPYC, Intel Xeon)."]}